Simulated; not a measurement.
{"formula": "ZnO", "space_group": "P6_3mc", "property": "vacancy", "of": {"defect": "Zn vacancy", "charge": 0}, "method": {"name": "r²SCAN supercell, relaxed in a fixed cell", "program": "dft", "known_error": "In 25 pure metals the vacancy's energy was 0.3 eV from the measured one on average and up to 1.1 eV off, and five vacancies other than O's in compounds with a gap were 0.2 to 1.1 eV too low; no alloy or metallic compound was checked, and of magnetic compounds only two oxides, whose O vacancies were 0.3 and 0.9 eV too high."}, "notes": ["It is in a supercell of 64 atoms that repeats every 10.0 Å.", "In the compound the chemical potential of Zn is at most its element's, and wherever it is lower, the vacancy costs less by as much.", "Only the neutral defect was calculated, though in a crystal with a gap a charged one may cost less.", "The remaining notes are on the crystal's structure and ground state.", "The gap of an oxide of Zn, Cd, In or tetravalent Sn in r²SCAN is often half the real one."], "caution": "Some of these results are doubtful; see the notes after them.", "values": {"formation_energy_with_its_atom_put_in_its_element_eV": 6.11, "the_same_with_no_atom_moved_eV": 6.67, "element_as": "hcp Zn (space group P6_3/mmc)", "change_of_net_moment_muB": null}, "structure": {"cell": {"a": 3.235, "c": 5.212}, "sites": [["Zn", "2b", "1/3", "2/3", 0], ["O", "2b", "1/3", "2/3", 0.3795]], "relaxed_in": "r²SCAN", "starting_structure": "a measured one from the Crystallography Open Database"}, "ground_state": {"method": "r²SCAN", "program": "dft", "energy_above_hull_meV_per_atom": 0, "magnetic_order": "none"}, "notes_on_the_results": {"notes": ["Relaxing moves the nearest atoms: 4 O by 0.19 Å outwards.", "It has a moment of 1.76 μB. This cell's electrons don't divide between the spins in whole numbers, as a lone defect's would, so its moment is unsure. The crystal's gap in r²SCAN is 1.24 eV, and the vacancy leaves 2.0 holes in the valence band or near it. Electrons or holes crowd the band of so small a cell, and an estimate of that, 0.02 eV, has been taken off the energy.", "Many real oxides, nitrides and halides trap a hole on one or two anions beside a cation's vacancy, and a functional without exact exchange tends to spread it. So such a vacancy's empty levels may lie much deeper in the gap, and nothing here shows that it is a shallow acceptor.", "A learned potential (PET-OMat) gave DFT its first guess, and found no other low minimum by pushing the atoms around this vacancy. Two further starting structures for DFT had a new bond between two of the vacancy's anions. Those gave no clearly lower form. Also relaxed: the same site from a starting structure with bonded anions, 1.41 eV higher (its largest move is O's 0.91 Å and its shortest new contact is O–O at 1.51 Å); the same site from a starting structure with bonded anions, 1.66 eV higher (its largest move is O's 1.17 Å and its shortest new contact is O–O at 1.54 Å)."]}, "run_times": {"this_property": ["The learned potential PET-OMat, relaxations of a supercell with a vacancy (63 atoms, 1 defect position): 34 s on 16 vCPUs (Intel Xeon).", "r²SCAN relaxation in a fixed cell, 5 runs (2×2×2 k-mesh): from 21 s (63 atoms, 4 steps) to 42 s (63 atoms, spin-polarised, 4 steps) on 16 vCPUs (AMD EPYC), summing to 2.5 min.", "r²SCAN single point, 8 runs (63 atoms, spin-polarised): from 18 s (2×2×2 k-mesh) to 2.5 min (3×3×3 k-mesh) on 16 vCPUs (AMD EPYC), summing to 5.7 min.", "r²SCAN single point, 2 runs (4 atoms): 4 s (128 k-points) and 6 s (432 k-points) on 4 vCPUs (AMD EPYC).", "Together these used 2.3 vCPU-hours.", "Its runs, timed or not, include those on the perfect crystal, but not any shared ones behind its element's energy."]}}